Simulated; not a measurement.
{"formula": "MgZnGa6", "space_group": "P4/mmm", "property": "relaxed structure and formation energy", "method": {"name": "r²SCAN", "program": "dft", "known_error": "On alloys and other crystals with few anions or none in our tests, it missed measured formation enthalpies by 0.05 eV per atom and volumes by 1.5% on average. Its competing phases and elements may have used any of our builds. Put on one zero, their energies agreed within 0.13 meV per atom in nine of ten, but about one magnetic run in fifty ended in another state."}, "notes": ["The hull is built from a list of measured and predicted phases of these elements, in the same method. Most of those were relaxed by a learned potential and then loosely by DFT, which in a few left the potential's cell as it was.", "The states at the Fermi level are averaged over about 0.1 eV.", "A label such as Ga1 counts that element's sites, in the structure's order.", "The formation energy is relative to hcp Mg, hcp Zn and α-Ga.", "Our list of phases has no other structure of this formula, so none was compared."], "values": {"formation_energy_eV_per_atom": 0.015, "energy_above_hull_meV_per_atom": 76, "cohesive_energy_eV_per_atom": 2.51, "band_gap_eV": 0.0, "states_at_fermi_level_per_eV_per_atom": 0.27, "unenhanced_sommerfeld_coefficient_mJ_per_K2_per_mol_of_atoms": 0.63, "density_g_per_cm3": 5.67, "volume_Å3_per_atom": 18.59, "magnetic_order": "none", "dimensions_of_bonding": 3, "is_polar": false, "nearest_neighbours_Å": {"Ga–Ga": 2.44, "Zn–Ga": 2.62, "Mg–Ga": 3.11}, "neighbours": {"Mg": "16 Ga (8 at 3.11 and 8 at 3.51 Å)", "Zn": "8 Ga at 2.62 Å [cube]", "Ga1": "5 Ga (1 at 2.44 and 4 at 2.61 Å) and 4 Mg at 3.11 Å", "Ga2": "7 Ga (2 at 2.61, 4 at 2.86 and 1 at 3.34 Å), 2 Zn at 2.62 Å and 2 Mg at 3.51 Å"}, "lowest_mixture_of_other_formulas": [{"formula": "Ga", "share_of_atoms": 0.494}, {"formula": "Mg2Ga5", "space_group": "I4/mmm", "share_of_atoms": 0.358, "formation_energy_eV_per_atom": -0.137, "structure_is_from": "the Materials Project"}, {"formula": "Mg2Zn11", "space_group": "Pm-3", "share_of_atoms": 0.148, "formation_energy_eV_per_atom": -0.084, "structure_is_from": "the Materials Project"}], "energy_above_that_mixture_meV_per_atom": 76}, "structure": {"cell": {"a": 4.051, "c": 9.06}, "sites": [["Mg", "1a", 0, 0, 0], ["Zn", "1b", 0, 0, 0.5], ["Ga", "2h", 0.5, 0.5, 0.1347], ["Ga", "4i", 0, 0.5, 0.3158]], "relaxed_in": "r²SCAN", "before_relaxation": {"source": "a calculated one from the Alexandria database", "space_group": "C2/m", "cell": {"a": 6.08, "b": 6.52, "c": 8.28, "beta": 103.45}, "sites": [["Mg", "2a", 0, 0, 0], ["Zn", "2c", 0, 0, 0.5], ["Ga", "4i", 0.4945, 0, 0.1502], ["Ga", "8j", 0.2307, 0.2108, 0.3231]]}}, "notes_on_the_results": {"notes": ["DFT reaches this structure both by itself and after a learned potential has taken the relaxation's first steps. No distortion of lower symmetry was looked for, except any that an order of spins or orbitals brings, so the crystal may be unstable against one.", "The crystal's relaxation began in space group C2/m with 8 atoms in the primitive cell, and ended within 0.03 Å of the higher symmetry of space group P4/mmm.", "No moments survive from a start with parallel spins."]}, "run_times": {"relaxation_and_ground_state": ["The learned potential PET-MAD, first guess at the structure, which DFT may not use (8 atoms): 17 s on 4 vCPUs (AMD EPYC).", "r²SCAN single point, 4 runs (8 atoms): from 10 s (216 k-points, light settings) to 19 s (216 k-points, spin-polarised, light settings) on 4 vCPUs, summing to 65 s.", "r²SCAN relaxation, 5 runs (8 atoms): from 6 s (300 k-points, 6 steps) to 45 s (288 k-points, 16 steps) on 16 vCPUs, summing to 2.0 min.", "r²SCAN relaxation, 2 runs (8 atoms): 17 s (96 k-points, 11 steps) and 33 s (100 k-points, 10 steps) on 4 vCPUs.", "r²SCAN single point with band energies (8 atoms, 300 k-points, bands at 365 k-points): 13 s on 16 vCPUs (Intel Xeon).", "Together these used 44 vCPU-minutes."]}}